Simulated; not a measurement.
{"formula": "Ba2Ga2SiO7", "space_group": "P2_1", "property": "spontaneous polarisation and its reversal", "method": {"name": "r²SCAN, by the Berry phase along a path from a relaxed non-polar structure, at 0 K", "program": "The DFT code, with our own scripts for that structure, the path, the branch and the barrier", "known_error": "In our tests on 22 ferroelectric phases, the polarisation at 0 K was typically 28% from the one measured at finite temperature and usually too high, by half or more in all five with barriers under 5 meV per atom. At worst it was 6.6 times the measured one in SrBi₂Ta₂O₉ and 3.5 times in Sn₂P₂S₆, or 1.9 and 2.3 times other published values, which we took up only after seeing those misses. No measurement tests the barrier or the field."}, "notes": ["The polarisation by this route is the change from the reference, a non-polar structure halfway to the reversed crystal, on the one branch that the Berry phase follows over 7 points of a path from there to the crystal, which are interpolated and not relaxed. It is the charge that this route carries, and one that moves other atoms, or turns whole molecules, can give another size or the opposite sign.", "The reference was relaxed with its symmetry held, and is given with its own axes, origin and order of sites.", "The ideal field comes from the path's steepest slope of the energy against the polarisation, with the whole crystal turning over at once. Real crystals switch at far lower fields, by moving the walls between domains, if they don't break down first.", "Of six far references that were found, DFT was given only the two that a learned potential, PET-OMat, chose after relaxing each itself. No value here is the potential's.", "References were sought only in the crystal's primitive cell. An antipolar order that needs a larger cell wasn't tried, and could lie far lower, even below the crystal.", "The remaining notes are on the crystal's structure and ground state.", "The gap in r²SCAN is typically 20 to 30% too narrow, by our tests."], "caution": "Some of these results are doubtful; see the notes after them.", "values": {"spontaneous_polarisation_μC_per_cm2": null, "switching_barrier_upper_bound_meV_per_atom": 150, "polar_well_depth_upper_bound_meV_per_atom": 90.9, "ideal_switching_field_upper_bound_MV_per_cm": 669, "polarisation_by_this_route_μC_per_cm2": 8.4, "its_components_along_the_axes_μC_per_cm2": {"b": -8.4}, "quanta_between_branches_μC_per_cm2": {"b": 35.1}, "shifts_along_the_polarisation_Å": {"Ba1": -0.47, "Ba2": 0.13, "Ga1": 0.16, "Ga2": 0.42, "Si": -0.03, "O1": -0.12, "O2": -0.03, "O3": 0.22, "O4": 0.03, "O5": -0.49, "O6": 0.14, "O7": 0.24}, "reference_band_gap_eV": 3.77, "reference_energy_above_the_crystal_meV_per_atom": 90.9, "reference_structure": {"space_group": "P2_1/m", "cell": {"a": 5.54, "b": 8.246, "c": 8.813, "beta": 90.95}, "sites": [["Ba", "2a", 0, 0, 0], ["Ba", "2e", 0.0111, 0.25, 0.5868], ["Ga", "4f", 0.4305, 0.0548, 0.3625], ["Si", "2e", 0.5515, 0.25, 0.8764], ["O", "2e", 0.2602, 0.25, 0.8704], ["O", "2e", 0.293, 0.25, 0.3245], ["O", "2e", 0.6945, 0.25, 0.0364], ["O", "4f", 0.2741, 0.5234, 0.5444], ["O", "4f", 0.3354, 0.591, 0.217]]}}, "structure": {"cell": {"a": 5.602, "b": 8.142, "c": 8.146, "beta": 89.99}, "sites": [["Ba", "2a", 0.0022, 0, 0.0919], ["Ba", "2a", 0.0144, 0.6757, 0.4176], ["Ga", "2a", 0.4751, 0.4773, 0.6082], ["Ga", "2a", 0.4994, 0.3354, 0.2456], ["Si", "2a", 0.4616, 0.1953, 0.8902], ["O", "2a", 0.2064, 0.9796, 0.3869], ["O", "2a", 0.2531, 0.6953, 0.1038], ["O", "2a", 0.3129, 0.6654, 0.6808], ["O", "2a", 0.318, 0.4144, 0.4157], ["O", "2a", 0.3307, 0.2518, 0.0647], ["O", "2a", 0.3386, 0.0158, 0.8441], ["O", "2a", 0.3494, 0.3217, 0.7543]], "relaxed_in": "r²SCAN", "starting_structure": "a guess, made by putting other elements into another crystal's structure, and relaxing or resizing it with learned potentials"}, "ground_state": {"method": "r²SCAN", "program": "dft", "energy_above_hull_meV_per_atom": 0, "magnetic_order": "none"}, "notes_on_the_results": {"notes": ["The polarisation is given as this route's and not as the crystal's, since the route carries so little charge for its barrier that a field is unlikely to drive it.", "The shifts of the crystal's sites run from the reference to the crystal, and are measured from the mean of the O atoms. The largest shift in any direction is 1.11 Å, of Ga.", "The path has a hump, 50% of the way from the crystal to the reference. It may be far smaller or absent on a better path, and another route could be easier. Without the hump, the barrier would be the reference's own height.", "The path has a gap at every point that was calculated.", "The search went on to far references, which take a large shear, or a shift of over 1.2 Å for some atom or 0.56 Å as a root mean square. Their paths' values are printed only for comparison, since a real crystal may well not switch by so long a route.", "A far one, in space group Cmcm, lies 281 meV per atom above the crystal. Its unrelaxed path's barrier is 614 meV per atom, and it carries 8.4 μC/cm².", "A far one, in space group C222_1, lies 419 meV per atom above the crystal. Its unrelaxed path's barrier is 760 meV per atom, and it carries 9.1 μC/cm²."]}, "run_times": {"this_property": ["r²SCAN relaxation, 7 runs (24 atoms): from 9 s (24 k-points, 2 steps) to 23 s (3×3×3 k-mesh, 15 steps) on 16 vCPUs (AMD EPYC), summing to 1.9 min.", "r²SCAN single point, 2 runs (24 atoms): 11 s (120 k-points) and 12 s (90 k-points) on 16 vCPUs (AMD EPYC).", "r²SCAN single point with band energies, 5 runs (24 atoms): from 7 s (36 k-points, bands at 22 k-points) to 19 s (24 k-points, bands at 71 k-points) on 16 vCPUs (AMD EPYC), summing to 71 s.", "r²SCAN single point with band energies, 2 runs (24 atoms, 36 k-points): 20 s (bands at 15 k-points) and 31 s (bands at 16 k-points) on 4 vCPUs (AMD EPYC).", "r²SCAN single point with Berry-phase polarisation, 9 runs (24 atoms): from 22 s (45 k-points) to 40 s (100 k-points) on 4 vCPUs (AMD EPYC), summing to 4.5 min.", "r²SCAN single point with Berry-phase polarisation, 19 runs (24 atoms, 100 k-points): 12 to 29 s each on 16 vCPUs, summing to 5.9 min.", "The learned potential PET-OMat, screening of polarisation-switching paths (24 atoms, 6 paths): 55 s on 4 vCPUs (AMD EPYC).", "Together these used 2.9 vCPU-hours."]}}